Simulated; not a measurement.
{"formula": "TaSe2", "space_group": "Pm", "property": "band gap", "method": {"name": "HSE06, without phonons or spin–orbit coupling", "program": "dft", "known_error": "In our one test on a magnet of a 4d or 5d metal HSE06's gap was about 2 eV wider than the measured one, and in 44 magnetic insulators of 3d metals it missed by 0.7 eV on average."}, "notes": ["Whether the gap is direct is judged in the zone of the magnetic cell, which is twice as large as the crystal's primitive cell and folds its bands.", "HSE06 with spin–orbit coupling isn't set up here for magnets.", "Spin–orbit coupling, which is left out, may change this gap.", "An atomic sphere holds only a third to three quarters of a 4d or 5d ion's spin.", "The remaining notes are on the crystal's structure and ground state.", "The ground state's two gaps alone don't show whether spin–orbit coupling has inverted the bands.", "The magnetic orders were compared without spin–orbit coupling, which is strong on Ta, and can change which is lowest.", "r²SCAN+rVV10 can choose the wrong magnetic order, or give one to a crystal that really has none."], "caution": "Some of these results are doubtful; see the notes after them.", "structure": {"cell": {"a": 5.969, "b": 3.456, "c": 6.794, "beta": 107.12}, "sites": [["Ta", "1a", 0, 0, 0], ["Ta", "1b", 0.4974, 0.5, 0.9999], ["Se", "1a", 0.245, 0, 0.7424], ["Se", "1a", 0.4179, 0, 0.258], ["Se", "1b", 0.7457, 0.5, 0.7447], ["Se", "1b", 0.9169, 0.5, 0.2558]], "relaxed_in": "r²SCAN+rVV10", "starting_structure": "a calculated one from the Alexandria database"}, "values": {"band_gap_eV": 0.49, "gap_type": "indirect", "least_direct_gap_eV": 0.59, "band_gap_with_spin_orbit_eV": null, "sizes_of_the_largest_moments_within_atomic_spheres_μB": {"Ta": 0.45}}, "measured": ["Measured on Se2Ta (phase not stated): band gap 0 eV (a metal, no gap).", "Measured on TaSe2 (2H, P63/mmc): band gap 0 eV (a metal, no gap)."], "ground_state": {"method": "r²SCAN+rVV10", "program": "dft", "energy_above_hull_meV_per_atom": 0, "band_gap_eV": 0.19, "band_gap_with_spin_orbit_eV": 0.06, "magnetic_order": "antiferromagnetic"}, "notes_on_the_results": {"notes": ["HSE06 can hold up moments and open a false gap in a compound of a 4d or 5d metal that is really a metal, as many ruthenates and molybdates are.", "The remaining notes are on the crystal's structure and ground state.", "The crystal's structure is within 0.1 Å of space group R3m.", "The crystal's relaxation began in space group Fmm2 with 3 atoms in the primitive cell, and didn't keep that symmetry.", "Calculated moments can open a gap as narrow as this crystal's in one that is really a metal, as r²SCAN's do in TaSe₂, though a real gap may also be wider."]}, "run_times": {"this_property": ["HSE06 single point with band energies, 2 runs (12 atoms, 30 k-points, spin-polarised): 73 s (bands at 5 k-points) and 1.9 min (bands at 13 k-points) on 16 vCPUs (AMD EPYC).", "PBEsol+U single point (12 atoms, 15 k-points, spin-polarised): 11 s on 4 vCPUs (AMD EPYC).", "HSE06 single point (12 atoms, 30 k-points, spin-polarised): 31 s on 16 vCPUs (AMD EPYC).", "Together these used 59 vCPU-minutes."]}}